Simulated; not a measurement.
{"formula": "Pd2BiSb", "space_group": "P-6m2", "property": "orbital make-up of the electronic states", "method": {"name": "r²SCAN, with Löwdin's projections of the states", "program": "our DFT code", "known_error": "In our tests on 61 crystals, our DFT code and VASP agreed within 0.05 eV on a centre and 1 point on a share nine times in ten, but another choice of orbitals often changes a share by 10 to 60% of itself, and typically moves a centre by 0.1 eV, or by 0.3 for an early metal's d and 0.7 for a metal's p."}, "notes": ["Our DFT code projects the states on free atoms' orbitals, made orthogonal by Löwdin's method, and our own script averages over energy, so counts and shares are approximate.", "A shell's centre is the mean energy of the middle 80% of its filled states, over all its element's atoms, and its marks are the means around their 10% and 90% points. Its count includes its share of the bonds, so a formally empty shell has one too.", "Energies are from the Fermi level, and states are counted down to −12 eV, or −17 for Bi 6s, Bi 6p, Sb 5s and Sb 5p. A shell may have gaps between its marks, so its centre is a mean and needn't be a level. Weight in a distant band can pull a mark far out, and the centre too.", "Densities of states are of both spins, and are converged to about 5%, except beside narrow peaks and in dips. Those at the Fermi level are averaged over about 0.1 eV, so beside a steep edge they take in its tail.", "The rest of the states lies in shells that aren't named, such as most elements' outer s, or in no orbital, as between the atoms. Most metals' empty p shells aren't projected on, so their neighbours' counts and shares take in part of that weight.", "These states are calculated without spin–orbit coupling, which would split Bi 6p and Sb 5p."], "caution": "The crystal's structure or ground state is in some doubt; see the notes after the results.", "values": {"filled_shells": {"Pd 4d": {"electrons_per_atom": 9.3, "centre_eV": -3.35, "lower_mark_eV": -4.9, "upper_mark_eV": -1.8}, "Bi 6s": {"electrons_per_atom": 1.8, "centre_eV": -11.2, "lower_mark_eV": -12.2, "upper_mark_eV": -4.8}, "Bi 6p": {"electrons_per_atom": 3.1, "centre_eV": -3.38, "lower_mark_eV": -5.7, "upper_mark_eV": -0.7}, "Sb 5s": {"electrons_per_atom": 1.7, "centre_eV": -9.5, "lower_mark_eV": -10.6, "upper_mark_eV": -3.0}, "Sb 5p": {"electrons_per_atom": 3.2, "centre_eV": -3.48, "lower_mark_eV": -5.5, "upper_mark_eV": -0.6}}, "states_at_the_fermi_level_per_eV_per_atom": 0.44, "mean_states_per_eV_per_atom_in_ranges_from_the_fermi_level": {"−1.5 to 0 eV": 0.53, "−0.3 to 0 eV": 0.47, "0 to 0.3 eV": 0.48, "0 to 1.5 eV": 0.4}, "shares_at_the_fermi_level_percent": {"Sb 5p": 30, "Pd 4d": 29, "Bi 6p": 26, "Sb 5s": 6, "Bi 6s": 4, "the rest": 6}, "states_at_the_fermi_level_per_eV_per_atom_of_its_element": {"Pd 4d": 0.25, "Bi 6s": 0.066, "Bi 6p": 0.45, "Sb 5s": 0.098, "Sb 5p": 0.52}}, "structure": {"cell": {"a": 4.18, "c": 5.723}, "sites": [["Pd", "2g", 0, 0, 0.257], ["Bi", "1c", "1/3", "2/3", 0], ["Sb", "1f", "2/3", "1/3", 0.5]], "relaxed_in": "r²SCAN", "starting_structure": "a calculated one from the Alexandria database"}, "ground_state": {"method": "r²SCAN", "program": "our DFT code", "energy_above_hull_meV_per_atom": 12, "magnetic_order": "none"}, "notes_on_the_results": {"notes": ["Within 1.5 eV of the Fermi level the density of states, per eV and atom and averaged over about 0.1 eV, is highest (0.64) at −0.80 eV. Within 1.5 eV of the Fermi level it is lowest (0.28) at +1.00 eV.", "The remaining notes are on the crystal's structure and ground state.", "The crystal's relaxation moved far from the starting structure.", "The crystal's relaxation began in space group Pmn2_1 with 8 atoms in the primitive cell, and ended within 0.03 Å of the higher symmetry of space group P-6m2.", "The crystal lies 12 meV per atom above another structure of this formula, one from Alexandria in space group Pbcm."]}, "run_times": {"this_property": ["Our DFT code, r²SCAN single point with density of states (4 atoms, 600 k-points, 3,888-point k-mesh for the density of states): 54 s on 4 vCPUs (Intel Xeon)."]}}